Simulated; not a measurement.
{"fragment": "H", "formula": "H", "covered_by": "F*, 15 in the cell, or 12.1 a nm²", "face": "tetragonal WSi₂(112)", "about": "Part of a network of reactions for the thermal atomic layer deposition of WSi2 on itself. The slab was cut from the crystal at rev-vdW-DF2's lattice (a = 3.226, c = 7.858 Å), and is 8.4 Å thick, with its lowest 57% of atoms held and Si outermost. In rev-vdW-DF2 it had the lowest surface energy of 19 endings of 9 low-index faces that aren't polar, each in its smallest cell, at chemical potentials midway between those of the film's equilibria with its two neighbouring solids. In rev-vdW-DF2's tests of this slab with Cl, CO and an adatom, a finer k-mesh than the energies' moved an energy of adsorption by up to 0.005 eV (0.3%), a wider cell (where the site was the same) by 0.04 eV (2.4%), and more held layers by 0.09 eV (5.5%), where the percentages are of those energies' mean size. Its outer atoms shift off their symmetric places, in patterns that lie within 0.02 eV a cell of one another. The film is taken to be this form of the crystal, though it may grow in another, or be amorphous.", "method": "Plane-wave PAW DFT in our DFT code. rev-vdW-DF2 made the structures and vibrations, from starts that learned potentials proposed, and r²SCAN+rVV10, optB88-vdW and RPBE are single points on those structures. optB88-vdW is close kin to rev-vdW-DF2, so their agreement shows little. RPBE has no dispersion, so it binds large fragments too weakly, to the slab and to each other. A star marks what is adsorbed. Energies are electronic, with no zero-point energy unless they say so. PET-MAD ran with D3 dispersion. The slab is W24Si60, with its lowest 48 atoms held, in a cell of 1.24 nm² by 25 Å, with a dipole correction. Its k-mesh is 2×2 shifted for structures and 3×3 for energies, which are extrapolated from a Gaussian smearing of 0.2 eV. Each energy had a search for lower electronic states. rev-vdW-DF2's also tested for a magnet, and the other methods have spin only where it found one. In a bond or a structure the slab's atoms are marked (s) and the layer's (l), and z is from the slab's highest atom under the layer alone. Atoms count as bonded within 1.22 times the sum of their covalent radii plus 0.1 Å, and hollows of different stacking aren't told apart. Wavenumbers are with the slab held still, so by the reduced mass the stretch of a bond to one of its atoms is too low, by up to about half where that atom is much the lighter. The layer is held still too, so the stretch of a heavy atom's bond to one of its light atoms can be several times too low. The layer's copies are spectators, and whatever the equation names is added to them. Every structure has that same count, which stay whole on the slab but are arranged anew, and its energy is taken against the layer alone, as its own search arranged it, which needn't be the lowest way. What is added can squeeze the spectators into the rest of a small cell, which can cost more than on a wide face at this coverage. Only a metal atom that is added, bare or in a complex, may bond to spectators, and not if one of its ligands is their like. Any other bond to one counts as another species, and so as another step. Whether such a layer would form, or last at a process's temperature, isn't tested here.", "the_layer_alone_in_rev-vdW-DF2": {"copies_by_their_bonds": {"F to 1 Si": 10, "F to 1 Si and 1 W": 4, "F to 2 Si": 1}, "it_rebuilds_the_face": "It moves atoms of the slab by up to about 1.5 Å."}, "known_errors": ["Against 9 binding energies of H, O and small molecules on Ru, Rh and Ir, derived from measurements, the mean absolute error was 0.33 eV (29% of the mean size) in rev-vdW-DF2, 0.49 (43%) in r²SCAN+rVV10, 0.33 (29%) in optB88-vdW and 0.29 (25%) in RPBE. In rev-vdW-DF2, all of them were too strong. RPBE's error is mostly that of NH₃ and two alkanes, which it binds too weakly or not at all. In rev-vdW-DF2, 7 differences between them of over 0.2 eV (0.61 on average) were 25% off, and 100% had the right sign. So rev-vdW-DF2 missed our pass mark (0.2 eV and 25%, with differences under 50% off and 85% right in sign). Trends between faces are barely tested. No measured case had a halogen, a precursor or a large ligand, or was on Mo or a compound.", "That check is of clean faces. Among spectators only two values were checked, water's binding among O on Ru and CO's barrier to burning among O on Rh (with 0.44 of a layer, against the measured 0.5), and the mean absolute error was 0.18 eV (20% of the mean size) in rev-vdW-DF2, 0.33 (37%) in r²SCAN+rVV10, 0.18 (21%) in optB88-vdW and 0.27 (30%) in RPBE. These are too few for a pass.", "A lower arrangement may exist. A fragment that is no step's reactant has seldom had such a start.", "Of 161 random states and tops on covered faces, a search twice as long from another seed found one lower by over 0.1 eV for 29 (18%), by 1.12 eV at most, and only a higher one for 25. It found one for 1 of the 2 that had none.", "In 14 random cases with no spin in the narrower cells, VASP's r²SCAN+rVV10 gave the saddles' heights over their two ends within 0.008 eV of this program's on average (1.0% of their mean size), and 0.04 eV at worst."], "search": "The learned potential PET-MAD relaxed 124 starts, and then 64 changes to the lowest. Some were set aside, as one of the slab's atoms left its site (9 starts); a spectator rose out of contact with the slab (6 starts); it bonded to a spectator (4 starts). Another learned potential relaxed the lowest again. DFT relaxed 5 of the proposed structures.", "reaction": "0.5 H2(g) → H*", "its_energy_eV": {"covered": {"rev-vdW-DF2": -0.39, "r²SCAN+rVV10": -0.55, "optB88-vdW": -0.36, "RPBE": -0.27, "range": "0.28 eV, 71% of their mean size (0.19 eV without RPBE)", "signs": "agree"}, "clean": {"rev-vdW-DF2": -0.57, "r²SCAN+rVV10": -0.68, "optB88-vdW": -0.58, "RPBE": -0.52}}, "rise_from_the_clean_face_eV": {"rev-vdW-DF2": 0.18, "r²SCAN+rVV10": 0.13, "optB88-vdW": 0.22, "RPBE": 0.26, "range": "0.13 eV, 66% of their mean size (0.09 eV without RPBE)", "signs": "agree"}, "in_rev-vdW-DF2": {"bonded": "H to 1 Si", "bonded_on_the_clean_face": "H to 1 Si", "bonds_to_the_slab_Å": {"H1–Si(s)": [1.55]}, "bader_charge_e": -0.6, "work_function_eV": {"the_layer_alone": 6.52, "with_it": 6.47}, "wavenumbers_cm-1": "628 784 1776", "to_the_nearest_spectators_Å": ["H1–F(l) 2.51", "H1–F(l) 2.51", "H1–F(l) 2.83"], "structure_Å": "H1 0.00 0.00 -1.08; Si(s) -1.04 -1.05 -1.56; F(l) 2.02 -1.22 -0.22; F(l) -1.20 2.05 -0.29; F(l) -1.80 0.02 1.11"}, "notes_on_the_results": {"doubts": ["H*, with the layer, moves an atom of the slab by about 1.5 Å, so it doesn't simply lie on the face as that was cut."]}, "run_times": ["a search for a fragment's layers with the learned potential PET-MAD (113 atoms): 4,293 s on 16 vCPUs (AMD EPYC).", "anneals by molecular dynamics, and relaxations with a learned potential, and not DFT (99 atoms): 111 s on one shared H100.", "relaxations with a learned potential, and not DFT, 2 runs (99 to 100 atoms): 1 to 3 s each on one shared H100.", "rev-vdW-DF2 relaxation of a slab in our DFT code, 9 runs (99 to 100 atoms): 69 to 193 s each on 16 vCPUs (AMD EPYC, Intel Xeon).", "rev-vdW-DF2 single point on a slab in our DFT code, with a search for lower electronic states, 3 runs (99 to 100 atoms): 65 to 290 s each on 16 vCPUs (AMD EPYC, Intel Xeon).", "a search for a fragment's poses with the learned potential PET-MAD (85 atoms): 98 s on 16 vCPUs (AMD EPYC).", "a search for a fragment's poses among spectators with the learned potential PET-MAD (100 atoms): 758 s on 16 vCPUs (Intel Xeon).", "r²SCAN+rVV10 single point on a slab in our DFT code, with a search for lower electronic states, 2 runs (99 to 100 atoms): 92 to 165 s each on 16 vCPUs (AMD EPYC).", "optB88-vdW single point on a slab in our DFT code, with a search for lower electronic states, 2 runs (99 to 100 atoms): 44 to 46 s each on 16 vCPUs (AMD EPYC).", "RPBE single point on a slab in our DFT code, with a search for lower electronic states, 2 runs (99 to 100 atoms): 41 to 87 s each on 16 vCPUs (AMD EPYC, Intel Xeon).", "rev-vdW-DF2 force constants of an adsorbate by finite differences in our DFT code (100 atoms): 71 s on 16 vCPUs (AMD EPYC)."]}